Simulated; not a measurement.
{"formula": "C18H14BrN", "space_group": "P1", "property": "effective masses", "method": {"name": "r²SCAN+rVV10 without spin–orbit coupling or phonons, as the bare bands' conductivity masses, averaged over each edge's carriers at 300 K", "program": "The DFT code and BoltzTraP2 26.3.1"}, "notes": ["A carrier's mass is the harmonic mean over directions.", "The distance to the next band is the least at one k-point, among the states within 0.1 eV of the edge.", "Values are capped at 50 mₑ. A heavier mass is only rough, and the interpolation's noise can make it far too light.", "Coordinates of k are in the reciprocal axes of the conventional cell.", "The remaining notes are on the crystal's structure and ground state.", "In a crystal of molecules, the gap in r²SCAN+rVV10 was typically 35 to 45% narrower than by G₀W₀ in our tests."], "caution": "The crystal's structure or ground state is in some doubt; see the notes after the results.", "structure": {"cell": {"a": 6.891, "b": 9.01, "c": 12.026, "alpha": 79.04, "beta": 74.05, "gamma": 88.84}, "sites": [["C", "1a", 0, 0, 0], ["C", "1a", -0.0127, 0.8706, 0.9365], ["C", "1a", 0.0644, 0.0074, 0.4455], ["C", "1a", 0.0971, 0.4402, 0.8423], ["C", "1a", 0.1385, 0.2571, 0.2618], ["C", "1a", 0.1227, 0.2526, 0.6799], ["C", "1a", 0.2415, 0.0944, 0.4178], ["C", "1a", 0.1926, 0.065, 0.9887], ["C", "1a", 0.276, 0.2204, 0.3268], ["C", "1a", 0.283, 0.4216, 0.7645], ["C", "1a", 0.2937, 0.3267, 0.6849], ["C", "1a", 0.3675, 0.6845, 0.2986], ["C", "1a", 0.3822, 0.8266, 0.2273], ["C", "1a", 0.4663, 0.5552, 0.0064], ["C", "1a", 0.3909, 0.8754, 0.6675], ["C", "1a", 0.4302, 0.7835, 0.5833], ["C", "1a", 0.5359, 0.5978, 0.2995], ["C", "1a", 0.5222, 0.8831, 0.7354], ["C", "1a", 0.5701, 0.8815, 0.154], ["C", "1a", 0.6023, 0.6982, 0.5681], ["C", "1a", 0.6615, 0.4946, 0.995], ["C", "1a", 0.6785, 0.3337, 0.0598], ["C", "1a", 0.722, 0.3698, 0.9255], ["C", "1a", 0.6959, 0.7968, 0.7214], ["C", "1a", 0.7322, 0.7034, 0.6375], ["C", "1a", 0.7222, 0.6544, 0.2258], ["C", "1a", 0.742, 0.796, 0.1514], ["C", "1a", 0.8138, 0.2012, 0.2197], ["C", "1a", 0.8349, 0.307, 0.1217], ["C", "1a", 0.8275, 0.8728, 0.8776], ["C", "1a", 0.8439, 0.8025, 0.7868], ["C", "1a", 0.9232, 0.3636, 0.8419], ["C", "1a", 0.9252, 0.0441, 0.3809], ["C", "1a", 0.9389, 0.2713, 0.7589], ["C", "1a", 0.9612, 0.1684, 0.2869], ["C", "1a", 0.9443, 0.842, 0.0707], ["H", "1a", 0.0335, 0.9099, 0.5169], ["H", "1a", 0.0928, 0.5152, 0.9035], ["H", "1a", 0.067, 0.7834, 0.0985], ["H", "1a", 0.1681, 0.3565, 0.192], ["H", "1a", 0.131, 0.1826, 0.615], ["H", "1a", 0.1301, 0.8263, 0.8937], ["H", "1a", 0.3521, 0.0658, 0.4667], ["H", "1a", 0.2502, 0.8944, 0.2289], ["H", "1a", 0.4112, 0.2909, 0.307], ["H", "1a", 0.2576, 0.9434, 0.6794], ["H", "1a", 0.4165, 0.4815, 0.7662], ["H", "1a", 0.3283, 0.7784, 0.5295], ["H", "1a", 0.5363, 0.2712, 0.1024], ["H", "1a", 0.5227, 0.4886, 0.3577], ["H", "1a", 0.4914, 0.9585, 0.7981], ["H", "1a", 0.6001, 0.3259, 0.8988], ["H", "1a", 0.5782, 0.9922, 0.0985], ["H", "1a", 0.6344, 0.6269, 0.5026], ["H", "1a", 0.6765, 0.1302, 0.2528], ["H", "1a", 0.7785, 0.5751, 0.9918], ["H", "1a", 0.6916, 0.9326, 0.9109], ["H", "1a", 0.7878, 0.9748, 0.4025], ["H", "1a", 0.8051, 0.2127, 0.7557], ["H", "1a", 0.8655, 0.6353, 0.6268], ["H", "1a", 0.8546, 0.5871, 0.2258], ["H", "1a", 0.8807, 0.0803, 0.0022], ["H", "1a", 0.9724, 0.3772, 0.0852], ["H", "1a", 0.9806, 0.7411, 0.7579], ["N", "1a", 0.3042, 0.5987, 0.0174], ["N", "1a", 0.3517, 0.1143, 0.9783], ["Br", "1a", 0.1118, 0.6052, 0.3976], ["Br", "1a", 0.548, 0.2932, 0.5811]], "relaxed_in": "r²SCAN+rVV10", "starting_structure": "a measured one from the Crystallography Open Database"}, "values": {"electron_mass_mₑ": 8.5, "electron_masses_by_direction_mₑ": {"at 4° from [1−11]": 3.4, "at 28° from the normal to the bc plane": 25, "at 10° from [1−1−1]": "over 50"}, "electron_density_of_states_mass_mₑ": 9.7, "effective_density_of_conduction_states_at_300_K_per_cm3": 7.6e+20, "conduction_bottom_at": "zone-boundary point k = (0, 0.5, 0)", "distance_to_the_next_conduction_band_eV": 0.01, "hole_mass_mₑ": 8.7, "hole_masses_by_direction_mₑ": {"at 4° from b": 5.3, "at 6° from [101]": 8.0, "at 28° from the normal to the bc plane": 31}, "hole_density_of_states_mass_mₑ": 8.9, "effective_density_of_valence_states_at_300_K_per_cm3": 6.6e+20, "valence_top_at": "zone-boundary point k = (0.5, 0, 0.5)", "distance_to_the_next_valence_band_eV": 0.02}, "ground_state": {"method": "r²SCAN+rVV10", "program": "dft", "energy_above_hull_meV_per_atom": 265, "magnetic_order": "none"}, "notes_on_the_results": {"notes": ["Electrons, whose edge lies at the zone-boundary point k = (0, 0.5, 0): 3.44 mₑ at 4° from [1−11], 24.8 at 28° from the normal to the bc plane and 51 at 10° from [1−1−1], with a harmonic mean of 8.55. Their density-of-states mass, with all bands and valleys, is 9.73 mₑ. At the edge's own wavevector, the next band lies 0.17 eV higher. Among the states within 0.1 eV of the edge, that vertical distance falls to about 0.01 eV.", "The remaining notes are on the crystal's structure and ground state.", "The crystal's relaxation moved far from the starting structure.", "Its volume ends 7% smaller and its cell's b ends 8% shorter than in the measured structure from which it began. The calculation leaves out thermal and zero-point expansion."], "on_the_method": {"known_error": "We have no test on crystals of molecules or on bands as narrow as its electrons' and holes', whose masses depend strongly on the functional, and whose real carriers often hop as small polarons."}}, "run_times": {"this_property": ["r²SCAN+rVV10 single point with band energies, 6 runs (68 atoms, 16 k-points): from 18 s (bands at 2 k-points) to 4.1 min (bands at 320 k-points) on 16 vCPUs, summing to 13 min.", "BoltzTraP2, band interpolation and Boltzmann transport (68 atoms, 4 bands, 504 irreducible k-points): 4 s on 4 vCPUs (Intel Xeon).", "Together these used 3.5 vCPU-hours."]}}